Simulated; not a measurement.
{"formula": "Ti2InC", "space_group": "P6_3/mmc", "property": "surface energy and work function", "of": {"face": "(1 0 -1 1)", "terminations": ["Ti, with C at 1.10 Å beneath it as cut", "In, with Ti at 0.43 Å and C at 1.11 Å beneath it as cut"]}, "method": {"name": "r²SCAN on a slab", "program": "dft", "known_error": "In our r²SCAN tests, work functions were 0.2 eV too low on average and up to 0.7 (37 faces of 16 crystals), and five elements' mean surface energies within 21% of measurement; compounds' are untested."}, "notes": ["The surface stress is rough: in our test on one face of a metal, it went from 0.8 to 1.9 N/m with the mesh and the thickness.", "The cut isn't flat, but goes round some atoms.", "The cut breaks 26.6 Ti–Ti (2.86 to 3.13 Å), 11.1 Ti–In (3.02 Å), 8.9 In–In (3.13 Å) and 8.9 Ti–C (2.12 Å) bonds per nm², for the two new faces together.", "The slab's two sides differ, so its energy and stress are their means, and any pair of numbers is in the order of the terminations.", "The slab is bare and stoichiometric. A learned potential (PET-OMat) chose its cut and starting positions, from which r²SCAN relaxed it, with its middle held. A reconstruction may have been missed, and no other thickness was tried."], "values": {"mean_surface_energy_J_per_m2": 2.03, "work_function_eV": [3.29, 4.08], "mean_tensile_surface_stress_averaged_over_directions_N_per_m": 1.8, "outer_atoms_move_out_from_slab_middle_A": [{"Ti": -0.3}, {"In": 0.04}]}, "structure": {"cell": {"a": 3.132, "c": 14.138}, "sites": [["Ti", "4f", "1/3", "2/3", 0.5785], ["In", "2c", "1/3", "2/3", 0.25], ["C", "2a", 0, 0, 0]], "relaxed_in": "r²SCAN", "starting_structure": "a calculated one from the Materials Project", "slab": {"atoms": 32, "thickness_A": 10.7, "surface_cell": {"a": 3.13, "b": 14.48, "gamma": 83.8}}}, "ground_state": {"method": "r²SCAN", "program": "dft", "energy_above_hull_meV_per_atom": 0, "magnetic_order": "none"}, "run_times": {"this_property": ["The learned potential PET-OMat, first guess at the structure, which DFT may not use (8 atoms): 8 s on 4 vCPUs (Intel Xeon).", "The learned potential PET-OMat, screening and relaxations of candidate slabs, 3 runs (at most 112 atoms): from 64 s (1 face) to 3.1 min (13 faces) on 16 vCPUs (AMD EPYC), summing to 5.5 min.", "r²SCAN relaxation in a fixed cell (8 atoms, 144 k-points, cell with vacuum, 7 steps): 26 s on 4 vCPUs (AMD EPYC).", "r²SCAN relaxation in a fixed cell, 2 runs (32 atoms, 36 k-points, cell with vacuum): 38 s (5 steps) and 2.5 min (7 steps) on 16 vCPUs (AMD EPYC).", "r²SCAN single point, 4 runs (8 atoms): from 34 s (1,620 k-points) to 3.3 min (1,800 k-points) on 4 vCPUs (AMD EPYC), summing to 7.0 min.", "r²SCAN single point, 2 runs (32 atoms, 72 k-points, cell with vacuum): 49 to 80 s each on 16 vCPUs (AMD EPYC).", "Together these used 3.4 vCPU-hours.", "These runs were for 3 cuts of its faces together."]}}